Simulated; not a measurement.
{"formula": "BaPtGe", "space_group": "Pnma", "property": "electric field gradients and quadrupole couplings", "method": {"name": "r²SCAN", "program": "dft", "known_error": "These runs use's own PAW data, which differ from the ground state's."}, "notes": ["The gradients are for atoms at rest. Vzz is the tensor's principal value of largest size. A coupling is the size of eQVzz/h, for the isotope's tabulated quadrupole moment Q (Stone, IAEA, INDC(NDS)-0833, 2021).", "Spin–orbit coupling is left out, which can move the gradients at and beside Pt. In our tests it moved some heavy elements' by next to nothing, and Bi's in Bi₂Se₃ by over half.", "We haven't compared a gradient at Pt with measurement, so the known error doesn't cover it."], "caution": "Some of these results are doubtful; see the notes after them.", "structure": {"cell": {"a": 6.264, "b": 4.42, "c": 11.883}, "sites": [["Ba", "4c", 0.1274, 0.25, 0.144], ["Pt", "4c", 0.1206, 0.25, 0.4566], ["Ge", "4c", 0.3697, 0.25, 0.8712]], "relaxed_in": "r²SCAN", "starting_structure": "a guess, made by putting other elements into another crystal's structure, and relaxing or resizing it with learned potentials"}, "values": {"sites": {"Ba": {"Vzz_1e21_V_per_m2": -8.35, "asymmetry": 0.67, "isotope": "137Ba", "quadrupole_coupling_size_MHz": 47.7, "highest_NQR_line_MHz": 25.5}, "Pt": {"Vzz_1e21_V_per_m2": 31.8, "asymmetry": 0.55, "Vzz_axis": "at 74° to its shortest bond (to Ge)"}, "Ge": {"Vzz_1e21_V_per_m2": 10.5, "asymmetry": 0.86, "isotope": "73Ge", "quadrupole_coupling_size_MHz": 49.6, "highest_NQR_line_MHz": 7.75}}}, "ground_state": {"method": "r²SCAN", "program": "dft", "energy_above_hull_meV_per_atom": 114, "magnetic_order": "none"}, "notes_on_the_results": {"notes": ["By Löwdin's projections in the DFT code, Pt's d orbitals hold 9.01 electrons, and dxy + dx²−y² − (dxz + dyz)/2 − dz² is −0.23, with z along the axis of Vzz. These counts move charge from anions to cations, so they compare only between sites with like neighbours, and to about 0.03 electron. A positive imbalance makes Vzz more positive, but uneven p orbitals, which aren't counted, often outweigh it.", "The gradient at Pt is what is left of large parts that cancel.", "At Ba and Ge, a coarser mesh of k-points may change the gradient by up to a quarter, or by 0.04 × 10²¹ V/m² where it is small.", "Where the asymmetry is near 1, Vzz's sign and axis say little.", "The remaining notes are on the crystal's structure and ground state.", "The crystal lies 114 meV per atom above another structure of this formula, a measured one (COD 1527354) in space group P2_13."]}, "run_times": {"this_property": ["r²SCAN single point with electric field gradients (12 atoms, 560 k-points): 47 s on 4 vCPUs (Intel Xeon).", "r²SCAN single point with electric field gradients on a coarser k-mesh as a check (12 atoms, 288 k-points): 38 s on 4 vCPUs (Intel Xeon).", "r²SCAN single point (12 atoms, 288 k-points): 25 s on 16 vCPUs (Intel Xeon).", "Together these used 12 vCPU-minutes."]}}